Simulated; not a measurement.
{"material": "amorphous SiO₂/largely crystalline HfO₂ with an oxide layer of 50% Sc and 50% Zr", "family": "dipole layers between amorphous silica and largely crystalline hafnia", "design": {"dopant": "Sc", "codopant": "Zr", "share": 50}, "added_cations_1e14_per_cm2": {"Sc": 3.63, "Zr": 3.63}, "method": "Learned potentials made this structure. NEP89 quenched the two films, and PET-MAD relaxed them, and then, with every mass set to 25 u, melted the middle of the stack at 5000 K, held it at 3200 K for 4.5 ps, cooled it to 1400 K in 9 ps and then to 100 K, and relaxed it. r²SCAN at 500 eV (PAW, Γ point, dipole correction) then relaxed it for up to 12 steps, towards 0.12 eV/Å. Atoms tagged 0 stayed where the potentials put them, and those tagged 2 moved as one body. The undoped stacks' and crystalline oxides' values were calculated beforehand in the DFT code, with the same PAW files. A threshold shift is the vacuum step of a blank, which is the same stack with a layer of HfO₂, less this stack's.", "check_against_measurements": "This method missed its check: for six elements, differences between mean shifts were 0.32 V off, where 0.25 was allowed and predicting no change gives 0.44. That supports a large change's direction, and not its size. The other quantities are unchecked. Measured with Sc alone, in other stacks: −0.05 V for a whole film of its oxide, with fixed charge taken out (Adachi et al., ECS Transactions 11(4), 157, 2007). No measured shift was compared for Zr.", "limits": "There is no silicon channel, gate metal or fixed charge, and the layer was put at the interface by hand. The potentials have no explicit long-range electrostatics. PET-MAD's energies favour large dipoles more than r²SCAN's do, so it probably exaggerates differences between layers. The slab's free faces can set its gap. The melt's height is fixed by an assumed volume for each oxide, which the added thickness mostly repeats.", "note": "This is one small glass. Its step scatters from glass to glass by 0.6 to 1.2 V, depending on the layer, so only the mean of many is a prediction. A state's shares are as the DFT code divides it among the atoms, and another division would give other shares.", "zero_of_the_shifts": "The blank only adds HfO₂ to HfO₂, which should shift nothing, yet its vacuum step lies 0.26 ± 0.05 V from that of the stack with no layer, for an unknown cause. So the zero of these shifts is unsure by about that much, and those from the blank were mostly more negative than the measured ones. This layer's mean shift is negative from the blank and positive from the stack with no layer, so the calculation doesn't show which way it moves a threshold.", "threshold_shift_of_all_cells_V": {"mean": -0.01, "standard_error": 0.059, "cells": 127, "mean_from_the_stack_with_no_layer": 0.251}, "r2SCAN": {"vacuum_step_hafnia_less_silica_eV": -1.043, "slab_gap_eV": 4.282, "highest_filled_state_shares": {"O": 0.95, "Si": 0.0, "Hf": 0.04, "Sc": 0.0, "Zr": 0.0}, "lowest_empty_state_shares": {"O": 0.34, "Si": 0.0, "Hf": 0.15, "Sc": 0.05, "Zr": 0.45}, "threshold_shift_V": -0.798, "largest_force_left_eV_per_angstrom": 0.101, "dopants": {"Sc": {"effective_coordination_number": 4.84, "oxygen_bond_angstrom": 2.098, "share_of_its_oxygens_on_Si": 0.4, "share_of_its_oxygens_on_Hf": 0.47}, "Zr": {"effective_coordination_number": 5.37, "oxygen_bond_angstrom": 2.075, "share_of_its_oxygens_on_Si": 0.16, "share_of_its_oxygens_on_Hf": 0.74}}, "Si_O_Si_bridges": 44, "oxygens_on_one_Si": 8, "O_O_bonds": 0}, "structure_from_the_learned_potentials": {"cell_angstrom": [10.5, 10.5, 29.0], "elements": "O Si O Si O O Si Si O Si O Si O O O O Si O O O O Si Si O O O Si O O O O O Si O O O O Si O O O O Si O O Si Si Si O O O Si O O Si O O O O O O Si Si O O O O O Si Si Si Si O Hf O O Hf O O O Hf Hf O O O Hf O Hf O Hf O O Hf O O O O Hf O O O O O Hf Hf O O Hf Hf O O Hf Hf O Hf O O Hf O O O O O O O O Hf O Hf O Hf O O O O O O Hf O O O Hf Hf Hf O O O O O O O Sc Sc Zr Sc O O O O O O Sc Zr Zr Zr O", "tags": "0011100001111100010101111001100101010111011010111111001101100000000000111122222221121211112122221211111121212222222221211112222111221212111121111111111111111111111111", "positions_angstrom": [[10.264, 2.8, 5.49], [2.263, 7.018, 7.035], [5.574, 5.441, 12.498], [7.205, 0.095, 12.336], [3.862, 6.749, 10.962], [3.798, 2.827, 8.28], [10.419, 5.594, 7.53], [8.931, 3.667, 5.999], [3.517, 6.931, 6.032], [5.084, 5.618, 10.985], [5.522, 1.744, 9.932], [4.264, 2.772, 9.835], [8.123, 4.078, 11.684], [4.438, 9.973, 10.81], [2.628, 7.058, 8.615], [5.298, 7.05, 7.856], [6.586, 6.3, 8.448], [7.976, 9.51, 13.244], [7.691, 7.498, 8.513], [8.988, 6.311, 10.475], [1.378, 5.684, 6.852], [0.604, 0.997, 12.528], [4.548, 9.731, 12.431], [9.066, 2.397, 9.924], [0.661, 0.183, 11.123], [4.754, 1.205, 6.338], [3.985, 2.627, 6.675], [6.966, 10.137, 10.769], [2.06, 1.55, 13.07], [5.816, 10.239, 8.309], [1.142, 0.468, 6.12], [8.134, 6.572, 12.868], [9.658, 3.0, 8.56], [5.086, 8.24, 12.873], [2.437, 2.69, 6.127], [4.008, 9.795, 16.109], [10.167, 6.987, 8.307], [8.808, 5.553, 11.882], [4.56, 4.277, 10.281], [5.682, 0.254, 13.023], [7.506, 3.908, 5.213], [1.74, 8.392, 10.604], [5.677, 0.123, 9.898], [3.308, 9.922, 7.43], [10.225, 2.334, 12.262], [5.055, 7.336, 6.268], [0.658, 9.484, 10.038], [9.072, 7.466, 9.378], [6.306, 6.012, 10.01], [7.828, 1.562, 12.229], [9.646, 8.853, 9.986], [1.26, 5.347, 12.084], [1.452, 8.335, 6.527], [1.031, 9.946, 8.527], [2.436, 6.99, 10.178], [3.21, 2.289, 10.97], [5.306, 8.948, 6.045], [1.518, 5.7, 10.522], [10.246, 5.081, 12.444], [5.923, 6.235, 5.403], [10.247, 4.506, 8.712], [1.723, 9.815, 7.105], [6.281, 4.722, 5.974], [6.855, 5.044, 7.463], [4.933, 3.802, 6.046], [8.547, 2.899, 7.382], [9.44, 5.187, 6.309], [0.447, 2.175, 7.975], [0.943, 2.064, 6.406], [4.836, 10.209, 7.003], [3.026, 2.771, 12.535], [8.808, 2.624, 11.521], [9.43, 3.085, 17.443], [3.764, 2.55, 16.97], [0.59, 6.513, 23.724], [0.584, 8.955, 23.785], [9.339, 2.567, 23.363], [2.335, 6.562, 21.765], [4.085, 6.512, 23.722], [2.336, 1.315, 21.781], [2.335, 7.808, 23.354], [3.723, 9.225, 18.262], [2.407, 0.422, 18.156], [9.336, 9.287, 21.972], [7.346, 2.357, 19.326], [5.838, 2.567, 23.363], [10.096, 8.107, 18.626], [5.888, 0.847, 19.666], [2.191, 7.516, 15.461], [0.411, 4.154, 18.265], [5.833, 6.566, 21.764], [4.636, 7.232, 17.671], [0.588, 5.15, 22.247], [2.336, 4.033, 21.966], [7.587, 8.955, 23.787], [0.587, 3.712, 23.782], [7.658, 0.038, 20.224], [9.336, 7.811, 23.356], [5.748, 10.03, 18.126], [2.307, 3.192, 18.293], [7.163, 3.474, 14.745], [0.183, 0.094, 13.813], [2.541, 1.755, 15.729], [6.158, 3.998, 19.225], [4.086, 10.402, 22.263], [0.668, 0.209, 20.142], [9.339, 6.563, 21.768], [5.508, 4.511, 14.298], [7.588, 10.403, 22.266], [5.838, 4.038, 21.968], [7.588, 1.27, 23.74], [2.337, 2.565, 23.363], [0.586, 10.402, 22.264], [9.34, 4.033, 21.964], [7.59, 5.149, 22.245], [0.59, 1.268, 23.74], [4.085, 8.953, 23.784], [9.176, 1.504, 19.656], [4.088, 1.267, 23.739], [7.886, 0.7, 15.752], [0.518, 9.63, 16.195], [0.378, 2.65, 19.739], [5.654, 1.814, 16.548], [5.838, 9.291, 21.976], [7.59, 3.712, 23.778], [5.837, 1.319, 21.781], [5.836, 7.809, 23.354], [4.723, 2.481, 18.998], [9.127, 6.574, 19.535], [4.654, 5.242, 19.834], [4.086, 5.149, 22.246], [2.335, 9.288, 21.972], [7.551, 5.233, 20.146], [9.337, 1.314, 21.782], [4.333, 3.048, 13.423], [7.585, 6.515, 23.718], [9.338, 7.68, 15.654], [2.24, 1.673, 19.729], [0.187, 5.304, 19.917], [6.969, 8.636, 15.644], [4.086, 3.71, 23.779], [3.423, 6.161, 16.521], [5.975, 10.295, 16.163], [5.559, 7.003, 19.625], [2.02, 8.245, 17.966], [1.564, 5.504, 17.067], [2.182, 4.145, 12.572], [9.39, 0.405, 18.102], [6.765, 4.37, 17.459], [9.49, 5.842, 17.625], [4.152, 6.17, 14.621], [2.093, 0.06, 15.018], [6.838, 7.588, 13.79], [0.544, 9.861, 18.259], [9.137, 9.73, 15.032], [3.138, 9.667, 13.277], [4.229, 4.298, 16.196], [3.972, 0.297, 20.135], [7.34, 7.318, 18.648], [1.667, 6.705, 12.848], [4.275, 8.343, 19.965], [7.68, 6.821, 16.628], [3.141, 7.569, 13.677], [7.643, 2.703, 16.426], [0.449, 7.288, 16.775], [6.656, 6.077, 15.144]]}, "structure_after_r2SCAN": {"cell_angstrom": [10.5, 10.5, 29.0], "elements": "O Si O Si O O Si Si O Si O Si O O O O Si O O O O Si Si O O O Si O O O O O Si O O O O Si O O O O Si O O Si Si Si O O O Si O O Si O O O O O O Si Si O O O O O Si Si Si Si O Hf O O Hf O O O Hf Hf O O O Hf O Hf O Hf O O Hf O O O O Hf O O O O O Hf Hf O O Hf Hf O O Hf Hf O Hf O O Hf O O O O O O O O Hf O Hf O Hf O O O O O O Hf O O O Hf Hf Hf O O O O O O O Sc Sc Zr Sc O O O O O O Sc Zr Zr Zr O", "tags": "0011100001111100010101111001100101010111011010111111001101100000000000111122222221121211112122221211111121212222222221211112222111221212111121111111111111111111111111", "positions_angstrom": [[10.264, 2.8, 5.49], [2.263, 7.018, 7.035], [5.569, 5.46, 12.456], [7.182, 0.142, 12.305], [3.787, 6.75, 11.002], [3.798, 2.827, 8.28], [10.419, 5.594, 7.53], [8.931, 3.667, 5.999], [3.517, 6.931, 6.032], [5.05, 5.65, 10.966], [5.558, 1.804, 9.907], [4.278, 2.806, 9.822], [8.048, 4.095, 11.613], [4.43, 10.056, 10.757], [2.628, 7.058, 8.615], [5.298, 7.05, 7.856], [6.586, 6.3, 8.448], [7.976, 9.553, 13.168], [7.691, 7.498, 8.513], [8.978, 6.305, 10.452], [1.378, 5.684, 6.852], [0.571, 1.036, 12.461], [4.528, 9.787, 12.369], [9.039, 2.39, 9.904], [0.644, 0.224, 11.061], [4.754, 1.205, 6.338], [3.985, 2.627, 6.675], [6.957, 10.177, 10.746], [2.027, 1.582, 12.987], [5.816, 10.239, 8.309], [1.142, 0.468, 6.12], [8.127, 6.576, 12.842], [9.658, 3.0, 8.56], [5.065, 8.294, 12.768], [2.437, 2.69, 6.127], [3.935, 9.969, 15.928], [10.167, 6.987, 8.307], [8.764, 5.545, 11.852], [4.522, 4.329, 10.232], [5.665, 0.279, 13.028], [7.506, 3.908, 5.213], [1.713, 8.394, 10.607], [5.684, 0.182, 9.871], [3.308, 9.922, 7.43], [10.175, 2.36, 12.224], [5.055, 7.336, 6.268], [0.638, 9.491, 10.028], [9.069, 7.469, 9.372], [6.277, 6.06, 10.01], [7.767, 1.617, 12.214], [9.632, 8.858, 9.979], [1.19, 5.337, 12.048], [1.452, 8.335, 6.527], [1.031, 9.946, 8.527], [2.382, 6.982, 10.168], [3.226, 2.312, 10.943], [5.306, 8.948, 6.045], [1.464, 5.693, 10.485], [10.187, 5.003, 12.394], [5.923, 6.235, 5.403], [10.247, 4.506, 8.712], [1.723, 9.815, 7.105], [6.281, 4.722, 5.974], [6.855, 5.044, 7.463], [4.933, 3.802, 6.046], [8.547, 2.899, 7.382], [9.44, 5.187, 6.309], [0.447, 2.175, 7.975], [0.943, 2.064, 6.406], [4.836, 10.209, 7.003], [3.011, 2.801, 12.499], [8.76, 2.653, 11.488], [9.311, 3.194, 17.543], [3.657, 2.645, 16.772], [0.546, 6.737, 23.49], [0.541, 9.179, 23.551], [9.296, 2.791, 23.129], [2.292, 6.786, 21.531], [4.042, 6.736, 23.488], [2.293, 1.539, 21.547], [2.292, 8.032, 23.12], [3.683, 9.391, 18.083], [2.371, 0.597, 17.933], [9.292, 9.511, 21.738], [7.219, 2.481, 18.954], [5.795, 2.791, 23.129], [10.053, 8.25, 18.436], [5.842, 0.983, 19.429], [2.17, 7.699, 15.292], [0.376, 4.348, 18.133], [5.79, 6.79, 21.53], [4.597, 7.384, 17.465], [0.545, 5.374, 22.013], [2.293, 4.257, 21.732], [7.544, 9.179, 23.553], [0.544, 3.936, 23.548], [7.629, 0.27, 19.993], [9.293, 8.035, 23.122], [5.706, 10.17, 17.897], [2.225, 3.365, 18.048], [7.154, 3.62, 14.714], [0.147, 0.126, 13.726], [2.408, 1.884, 15.538], [6.034, 4.148, 19.074], [4.043, 10.626, 22.029], [0.642, 0.419, 19.927], [9.296, 6.787, 21.534], [5.454, 4.584, 14.263], [7.544, 10.627, 22.032], [5.795, 4.262, 21.734], [7.545, 1.494, 23.506], [2.294, 2.789, 23.129], [0.543, 10.626, 22.03], [9.297, 4.257, 21.73], [7.547, 5.373, 22.011], [0.547, 1.492, 23.506], [4.041, 9.177, 23.55], [9.153, 1.756, 19.36], [4.045, 1.491, 23.505], [7.814, 0.847, 15.62], [0.455, 9.695, 16.064], [0.386, 2.861, 19.602], [5.577, 1.964, 16.401], [5.794, 9.515, 21.742], [7.547, 3.936, 23.544], [5.794, 1.543, 21.547], [5.793, 8.033, 23.12], [4.573, 2.633, 18.84], [9.076, 6.745, 19.347], [4.554, 5.422, 19.663], [4.043, 5.373, 22.012], [2.292, 9.512, 21.738], [7.481, 5.398, 19.915], [9.294, 1.538, 21.548], [4.311, 3.065, 13.4], [7.542, 6.739, 23.484], [9.25, 7.795, 15.497], [2.236, 1.872, 19.51], [0.187, 5.522, 19.74], [6.898, 8.76, 15.518], [4.043, 3.934, 23.545], [3.359, 6.31, 16.345], [5.915, 10.44, 15.929], [5.512, 7.161, 19.393], [1.989, 8.398, 17.81], [1.505, 5.682, 16.89], [2.168, 4.176, 12.531], [9.384, 0.552, 17.882], [6.653, 4.59, 17.327], [9.434, 5.972, 17.46], [4.039, 6.23, 14.44], [2.068, 0.117, 14.922], [6.825, 7.668, 13.681], [0.519, 9.996, 18.118], [9.096, 9.836, 14.964], [3.1, 9.725, 13.156], [4.145, 4.425, 16.074], [3.918, 0.435, 19.906], [7.317, 7.526, 18.481], [1.514, 6.714, 12.812], [4.265, 8.508, 19.771], [7.605, 6.931, 16.504], [3.061, 7.619, 13.48], [7.549, 2.815, 16.393], [0.396, 7.449, 16.593], [6.532, 6.212, 15.04]]}, "run_times": ["melt and quench of 2 cells with the learned potential PET-MAD, 64 runs (166 atoms): 2,042 to 5,586 s each on 4 vCPUs (AMD EPYC, Intel Xeon).", "r²SCAN relaxation, 128 runs (166 atoms): 121 to 901 s each on 16 vCPUs (AMD EPYC, Intel Xeon).", "HSE06 single point, 4 runs (166 atoms): 577 to 1,641 s each on 16 vCPUs (AMD EPYC, Intel Xeon)."]}